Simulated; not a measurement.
{"material": "amorphous B₅₅Ge₂₃P₂₂ oxide", "family": "silicate glasses and oxynitrides", "design": {"base": "B", "second": "Ge", "second_percent": 23, "third": "P", "third_percent": 22, "fourth": null, "fourth_percent": 0, "nitrogen": 0}, "nominal_atomic_percent": {"B": 19.4, "Ge": 8.11, "O": 64.73, "P": 7.76}, "method": "One cell of this glass, which learned potentials quenched from the melt and DFT then relaxed. One cell's values scatter about the glass's. Springs kept the hot anions from pairing. So fast a quench leaves more disorder than a real glass has, and the composition may really crystallise or unmix. VASP then calculated the cells in r²SCAN+rVV10 at one k-point, without spin. A cell counts as relaxed if no force is over 0.15 eV/Å. A learned potential proposes how the ions follow a strain or a field, and directions in which it slides are pinned. That can leave one cell's modulus a fifth too high. The moduli are Voigt's averages, an upper bound. Neighbours are counted within 1.32 times the cation's usual distance to its three nearest anions, and their means are over the cations. The mean bond length averages each kind of bond's median. The formation energy is from the elements' crystals and molecules, whose runs had their own cutoff and k-meshes, with no correction. The electrons' responses are plain r²SCAN's. The spectrum is of independent electrons on a finer mesh, with the empty bands raised by HSE06's shift. Tauc's line is fitted where α is 30,000 to 200,000 per cm, and no gap is given where it ends well below the cells' lowest transitions. The index is at 633 nm, from ε∞ in a finite field, with that spectrum's dispersion.", "check_against_measurements": {"summary": "Against measurements on dense films and bulk glasses of oxides and oxynitrides, this method's mean error, and its root-mean-square error in a change, were: density 1% low and 5% (45 cases); Young's modulus 18% low and 21% (29 cases); index 1% high and 3% (34 cases); dielectric constant κ 3% low and 37% (76 cases); Tauc gap 13% low and 23% (31 cases, and 1 with no value). Over amorphous materials of all sorts, they were 1% high and 2% for 50 bond lengths, and 1% high and 13% for 53 coordination numbers. No formation energy or thermal conductivity was compared.", "properties": {"density": {"bar": "met", "least_change_taken_as_resolved": "12%"}, "Young's modulus": {"bar": "missed, with an error in a change of 21% (23% among films), against a bar of 11% and 64% for predicting no change", "least_change_taken_as_resolved": "26%"}, "refractive index": {"bar": "missed, with an error in a change of 4.1% among films, against a bar of 3.5% and 19% for predicting no change", "least_change_taken_as_resolved": "7%"}, "dielectric constant κ": {"bar": "missed, with an error in a change of 37% (45% among films), against a bar of 15% and 90% for predicting no change", "least_change_taken_as_resolved": "57%"}, "Tauc gap": {"bar": "missed, with an error in a change of 23%, against a bar of 9% and 39% for predicting no change", "least_change_taken_as_resolved": "26%"}, "mean bond length": {"bar": "missed, with an error in a change of 2.7% among films, against a bar of 2% and 22% for predicting no change", "least_change_taken_as_resolved": "4%"}, "mean coordination number": {"bar": "missed, with an error in a change of 13% (15% among films), against a bar of 10% and 69% for predicting no change", "least_change_taken_as_resolved": "17%"}}}, "atoms_in_the_cell": {"B": 20, "Ge": 8, "O": 66, "P": 8}, "density_g_per_cm3": 2.687, "mean_coordination": 3.611, "mean_bond_length_angstrom": 1.515, "formation_energy_ev_per_atom": -2.258, "static_dielectric_constant": 4.5, "refractive_index": 1.548, "tauc_gap_ev": 5.837, "electronic_dielectric_constant": 2.367, "hse06_gap_between_levels_at_gamma_ev": 5.751, "failures": ["It gave no elastic constants. They came out unstable, which this method's noise can cause."], "structure_from_the_learned_potential": {"cubic_cell_side_angstrom": 10.909, "positions_angstrom": {"B": [[5.282, 0.761, 5.151], [5.556, 0.301, 2.732], [6.148, 8.849, 1.953], [10.252, 0.478, 2.233], [10.433, 8.73, 7.802], [5.413, 9.847, 9.434], [2.95, 8.093, 4.743], [4.146, 3.319, 8.208], [6.368, 5.082, 3.328], [0.956, 2.072, 4.707], [4.975, 5.533, 8.843], [7.047, 3.769, 5.225], [7.351, 4.05, 1.448], [7.617, 7.232, 3.259], [6.923, 4.947, 7.512], [4.925, 1.626, 0.811], [8.92, 2.362, 2.044], [9.183, 4.128, 8.012], [10.84, 9.164, 3.238], [0.294, 2.492, 1.337]], "Ge": [[3.017, 10.804, 10.858], [0.952, 0.2, 8.431], [1.72, 8.456, 1.361], [2.264, 5.169, 8.471], [2.074, 3.896, 2.933], [2.536, 0.034, 5.709], [8.56, 6.202, 0.699], [2.975, 6.243, 2.774]], "O": [[8.125, 4.938, 8.211], [10.367, 9.17, 4.563], [5.12, 1.453, 2.15], [5.593, 10.097, 1.949], [9.032, 1.037, 2.422], [10.116, 7.846, 8.937], [4.924, 4.06, 9.01], [2.844, 9.411, 4.943], [4.117, 9.835, 9.969], [8.418, 7.559, 4.625], [6.881, 1.532, 8.586], [5.957, 5.82, 7.825], [5.459, 6.132, 10.184], [1.474, 5.514, 3.411], [3.699, 4.642, 2.639], [3.667, 7.57, 3.719], [0.911, 8.273, 2.928], [5.88, 8.466, 9.313], [0.845, 8.219, 7.215], [5.898, 0.297, 4.058], [4.474, 1.933, 7.984], [9.659, 3.782, 6.77], [8.253, 3.177, 4.83], [6.776, 3.975, 6.538], [0.145, 2.231, 10.741], [8.082, 4.569, 0.399], [7.064, 8.483, 2.837], [6.175, 4.073, 4.241], [8.434, 1.286, 10.544], [1.497, 10.9, 10.049], [1.137, 5.629, 7.088], [5.396, 10.485, 8.049], [10.655, 2.74, 4.801], [10.0, 3.131, 1.782], [2.039, 2.7, 4.202], [6.114, 1.096, 6.243], [2.699, 7.025, 1.228], [0.55, 8.425, 0.031], [8.631, 6.714, 2.346], [2.605, 9.934, 1.416], [10.18, 6.278, 10.885], [2.347, 10.801, 7.419], [0.454, 1.171, 1.925], [3.701, 1.471, 0.243], [1.467, 3.293, 1.463], [3.005, 3.728, 7.616], [1.061, 0.779, 5.152], [10.516, 10.093, 8.106], [1.397, 4.006, 9.548], [2.35, 7.14, 5.589], [6.651, 6.323, 3.768], [5.65, 7.997, 0.925], [0.518, 1.936, 8.306], [3.685, 6.134, 8.597], [10.362, 10.01, 2.34], [7.667, 7.331, 10.567], [5.994, 1.995, 10.901], [3.948, 0.942, 5.292], [10.703, 6.845, 5.43], [9.889, 3.748, 9.127], [6.466, 10.569, 10.21], [1.327, 6.546, 9.495], [7.657, 2.874, 2.026], [9.163, 1.289, 6.334], [6.381, 4.855, 1.973], [9.375, 8.492, 6.762]], "P": [[1.051, 6.964, 6.375], [6.118, 7.466, 10.446], [9.397, 2.6, 5.75], [0.283, 2.963, 9.457], [5.683, 1.034, 7.724], [7.049, 1.087, 10.167], [9.618, 8.054, 5.327], [0.113, 7.242, 10.025]]}}, "structure_relaxed_by_dft": {"cubic_cell_side_angstrom": 10.91, "positions_angstrom": {"B": [[5.293, 0.772, 5.157], [5.566, 0.311, 2.732], [6.143, 8.844, 1.969], [10.25, 0.459, 2.212], [10.435, 8.723, 7.802], [5.409, 9.864, 9.443], [2.955, 8.093, 4.73], [4.153, 3.339, 8.209], [6.347, 5.046, 3.32], [0.938, 2.052, 4.706], [4.987, 5.553, 8.849], [7.036, 3.742, 5.22], [7.337, 4.046, 1.432], [7.606, 7.205, 3.276], [6.926, 4.974, 7.505], [4.942, 1.651, 0.798], [8.917, 2.357, 2.036], [9.191, 4.139, 8.002], [10.835, 9.147, 3.237], [0.3, 2.488, 1.335]], "Ge": [[3.022, 10.804, 10.859], [0.951, 0.202, 8.43], [1.726, 8.456, 1.357], [2.264, 5.186, 8.486], [2.069, 3.892, 2.944], [2.538, 0.026, 5.703], [8.565, 6.202, 0.703], [2.977, 6.241, 2.767]], "O": [[8.135, 4.955, 8.198], [10.345, 9.15, 4.556], [5.136, 1.458, 2.133], [5.595, 10.096, 1.963], [9.023, 1.021, 2.386], [10.122, 7.831, 8.937], [4.942, 4.077, 9.01], [2.841, 9.411, 4.929], [4.114, 9.811, 9.985], [8.417, 7.525, 4.637], [6.874, 1.553, 8.587], [5.963, 5.847, 7.826], [5.48, 6.154, 10.187], [1.462, 5.519, 3.393], [3.704, 4.633, 2.658], [3.678, 7.569, 3.707], [0.913, 8.26, 2.926], [5.914, 8.495, 9.329], [0.847, 8.217, 7.206], [5.909, 0.326, 4.058], [4.478, 1.953, 7.98], [9.655, 3.775, 6.758], [8.233, 3.122, 4.847], [6.769, 4.007, 6.522], [0.135, 2.242, 10.743], [8.074, 4.571, 0.386], [7.046, 8.456, 2.862], [6.168, 4.02, 4.218], [8.435, 1.298, 10.535], [1.502, 0.008, 10.051], [1.146, 5.636, 7.089], [5.376, 10.511, 8.062], [10.626, 2.705, 4.798], [10.004, 3.129, 1.794], [2.021, 2.707, 4.223], [6.122, 1.111, 6.255], [2.706, 7.022, 1.216], [0.554, 8.425, 0.026], [8.631, 6.696, 2.357], [2.604, 9.944, 1.426], [10.187, 6.281, 10.896], [2.352, 10.814, 7.419], [0.456, 1.161, 1.92], [3.728, 1.47, 0.213], [1.482, 3.285, 1.464], [3.007, 3.748, 7.621], [1.058, 0.755, 5.138], [10.521, 10.084, 8.119], [1.399, 4.002, 9.553], [2.333, 7.139, 5.563], [6.652, 6.278, 3.776], [5.657, 8.001, 0.927], [0.515, 1.941, 8.311], [3.689, 6.151, 8.621], [10.363, 9.997, 2.337], [7.682, 7.346, 10.577], [6.014, 2.045, 10.896], [3.958, 0.934, 5.31], [10.699, 6.838, 5.435], [9.901, 3.756, 9.115], [6.434, 10.622, 10.228], [1.322, 6.539, 9.5], [7.656, 2.878, 2.028], [9.166, 1.287, 6.39], [6.355, 4.844, 1.954], [9.375, 8.484, 6.76]], "P": [[1.054, 6.962, 6.37], [6.135, 7.484, 10.452], [9.39, 2.578, 5.764], [0.285, 2.967, 9.459], [5.678, 1.049, 7.727], [7.048, 1.121, 10.161], [9.61, 8.036, 5.331], [0.114, 7.239, 10.028]]}}, "run_times": ["melt and quench on the learned potential PET-MAD-S 1.6 (with VASP's single points, to correct its pressure), 6 runs (97 to 102 atoms): 5,981 to 10,364 s each on 4 vCPUs (AMD EPYC).", "r²SCAN+rVV10 relaxation in VASP, 6 runs (97 to 102 atoms): 617 to 793 s each on 16 vCPUs (AMD EPYC, Intel Xeon).", "r²SCAN response to a field in VASP, 4 runs (99 to 102 atoms): 956 to 2,365 s each on 16 vCPUs (AMD EPYC, Intel Xeon).", "r²SCAN response to a field in VASP (again, by damped steps, as the Born charges had missed their sum rule), 2 runs (99 to 102 atoms): 1,009 to 2,531 s each on 16 vCPUs (AMD EPYC, Intel Xeon).", "r²SCAN+rVV10 force constants in VASP, 4 runs (99 to 102 atoms): 954 to 1,772 s each on 16 vCPUs (AMD EPYC, Intel Xeon).", "r²SCAN+rVV10 elastic constants in VASP, 4 runs (97 to 102 atoms): 1,712 to 2,272 s each on 16 vCPUs (AMD EPYC).", "HSE06 levels in VASP, 4 runs (99 to 102 atoms): 181 to 238 s each on 16 vCPUs (AMD EPYC).", "r²SCAN optical spectrum in VASP, 4 runs (99 to 102 atoms): 551 to 906 s each on 16 vCPUs (AMD EPYC, Intel Xeon).", "r²SCAN+rVV10 elastic constants in VASP, with no result, 2 runs: 1,941 to 3,037 s each on 16 vCPUs (AMD EPYC)."]}